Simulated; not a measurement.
{"formula": "RbCu4Se3", "space_group": "P4/mmm", "property": "relaxed structure and formation energy", "method": {"name": "r²SCAN", "program": "dft", "known_error": "On compounds other than oxides and halides in our tests, it missed measured formation enthalpies by 0.06 eV per atom and volumes by 1.6% on average."}, "notes": ["A learned potential took the relaxation's first steps, and DFT finished it. No distortion of lower symmetry was looked for, except any that an order of spins or orbitals brings, so the crystal may be unstable against one.", "The hull is built from a list of measured and predicted phases of these elements, in the same method. Most of those were relaxed by a learned potential and then loosely by DFT, which in a few left the potential's cell as it was.", "In our tests the cohesive energies of 22 transition metals missed by 0.4 eV per atom on average, and a compound carries its elements' errors in proportion.", "The states at the Fermi level are averaged over about 0.1 eV.", "A label such as Se1 counts that element's sites, in the structure's order.", "The formation energy is relative to bcc Rb, fcc Cu and trigonal Se.", "Our list of phases has no other structure of this formula, so none was compared."], "structure": {"cell": {"a": 4.014, "c": 10.001}, "sites": [["Rb", "1a", 0, 0, 0], ["Cu", "4i", 0, 0.5, 0.3439], ["Se", "1b", 0, 0, 0.5], ["Se", "2h", 0.5, 0.5, 0.2097]], "relaxed_in": "r²SCAN", "before_relaxation": {"source": "a calculated one from the Materials Project", "space_group": "P4/mmm", "cell": {"a": 4.009, "c": 10.024}, "sites": [["Rb", "1a", 0, 0, 0], ["Cu", "4i", 0, 0.5, 0.3438], ["Se", "1b", 0, 0, 0.5], ["Se", "2h", 0.5, 0.5, 0.2097]]}}, "values": {"formation_energy_eV_per_atom": -0.454, "energy_above_hull_meV_per_atom": 12, "cohesive_energy_eV_per_atom": 3.44, "band_gap_eV": 0.0, "states_at_fermi_level_per_eV_per_atom": 0.39, "unenhanced_sommerfeld_coefficient_mJ_per_K2_per_mol_of_atoms": 0.92, "density_g_per_cm3": 5.94, "volume_Å3_per_atom": 20.14, "magnetic_order": "none", "dimensions_of_bonding": 3, "is_polar": false, "nearest_neighbours_Å": {"Cu–Se": 2.41, "Rb–Se": 3.53}, "neighbours": {"Rb": "8 Se at 3.53 Å [RbSe₈ cube]", "Cu": "4 Se (2 at 2.41 and 2 at 2.54 Å) and 5 Cu (4 at 2.84 and 1 at 3.12 Å) [CuSe₄ tetrahedron, angles 104 to 112°]", "Se1": "8 Cu at 2.54 Å", "Se2": "4 Cu at 2.41 Å and 4 Rb at 3.53 Å"}, "shortest_distances_of_other_pairs_Å": {"Rb–Cu": 3.98}, "lowest_mixture_of_other_formulas": [{"formula": "RbCu2Se2", "space_group": "I4/mmm", "share_of_atoms": 0.625, "formation_energy_eV_per_atom": -0.65, "structure_is_by_analogy": true}, {"formula": "Cu3Se2", "space_group": "P-42_1m", "share_of_atoms": 0.312, "formation_energy_eV_per_atom": -0.191, "structure_is_from": "the Materials Project"}, {"formula": "Cu", "share_of_atoms": 0.062}], "energy_above_that_mixture_meV_per_atom": 12}, "notes_on_the_results": {"notes": ["The relaxed crystal is itself among the listed phases, one from the Materials Project, and the Materials Project or the COD lists a sample in its space group.", "No lower state came from starting with parallel spins."]}, "run_times": {"relaxation_and_ground_state": ["r²SCAN single point, 5 runs (8 atoms): from 10 s (196 k-points, light settings) to 33 s (196 k-points, spin-polarised, light settings) on 4 vCPUs, summing to 89 s.", "r²SCAN relaxation (8 atoms, 256 k-points, 4 steps): 36 s on 4 vCPUs (AMD EPYC).", "r²SCAN single point with band energies (8 atoms, 294 k-points, bands at 148 k-points): 19 s on 4 vCPUs (AMD EPYC).", "Together these used 9.6 vCPU-minutes."]}}